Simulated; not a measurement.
{"material": "amorphous ZrO₂ on GaN", "family": "amorphous insulators on GaN and silicon carbide", "design": {"channel": "GaN", "host": "Zr", "guest": null, "share": 0.3, "nitrogen": 0}, "what": "one cell of amorphous ZrO₂", "formula": "Zr33O66", "method": "Quenched from the melt with the learned potential PET-MAD, which also gave the vibrations, and relaxed with its cell in r²SCAN (our DFT code). The gap with vibrations is from one snapshot, so its difference from the gap at rest is noisy. A gap is at Γ. It passes over one filled level for every 20 anions, and up to as many empty ones that are spread over fewer than ten atoms. The optical permittivity is from r²SCAN in VASP.", "check_against_measurements": {"summary": "Barriers for holes were compared with 18 photoemission values from three groups, mostly of simple oxides on GaN. A change of insulator within one group's values was 0.63 eV off, against 1.03 eV for predicting no change, but among the metal oxides alone it was hardly better than predicting no change. Barriers for electrons failed the same check (1.6 eV off, no better than no change), and oxynitrides, the interface's own dipole and the other properties are unchecked.", "properties": {"barrier for holes": {"bar": "missed, with an error in a change of 0.63 eV, where 0.5 was allowed and predicting no change gives 1.03", "least_change_taken_as_resolved": "0.65 eV"}}, "failed": {"barrier for electrons": "an error in a change of 1.63 eV, against a bar of 0.50 and 1.60 for predicting no change"}}, "known_limit": "Against 12 measured cases on GaN and SiC, ten of this method's conduction edges were within about 0.8 eV, as often high as low. MgO's was about 3 eV too low, and that of an oxide of Al and Ti 1.5 eV too high. So a change in the barrier for electrons between insulators was no better than predicting none.", "caveats": ["By our own rule, a cell is partly crystallised if its cations' strongest Bragg peak is over half a perfect crystal's. Glassy ones have 0.15 to 0.4 of it, and some lie between.", "The hybrid's gaps of these glasses can miss those of real films by about 2 eV either way. Silica's is 9.9 eV against a measured 8.9 (Afanas'ev and Stesmans, 2000), and MgO's barriers on GaN are 2.3 eV for holes and 0.1 for electrons, against a measured 1.2 and 2.8 (Supardan and colleagues, 2019)."], "quench_ps": 13.8, "partly_crystallised": false, "density_g_cm3": 5.198, "optical_permittivity_zz": 4.45, "gap_ev": {"r2scan": 4.142, "hse06": 5.221, "dielectric_dependent_pbe0": 5.747, "dielectric_dependent_pbe0_with_vibrations": 5.425}, "cations": {"Zr": {"anions_around": 6.576, "median_bond_angstrom": 2.127}}, "largest_force_left_ev_angstrom": 0.05, "structure_from_learned_potential": {"lattice_angstrom": [[10.914, 0.0, 0.0], [0.0, 10.914, 0.0], [0.0, 0.0, 10.914]], "sites_fractional": [["Zr", 0.9838, 0.6123, 0.3462], ["Zr", 0.788, 0.0352, 0.3389], ["Zr", 0.1583, 0.066, 0.7076], ["Zr", 0.7185, 0.5517, 0.9064], ["Zr", 0.1551, 0.3522, 0.4912], ["O", 0.6399, 0.4004, 0.0141], ["O", 0.3386, 0.0093, 0.7161], ["Zr", 0.5812, 0.5235, 0.2281], ["O", 0.8112, 0.8984, 0.4738], ["O", 0.3781, 0.6509, 0.0207], ["O", 0.9745, 0.2731, 0.0751], ["O", 0.986, 0.0611, 0.6098], ["O", 0.6632, 0.3928, 0.4925], ["Zr", 0.6318, 0.0363, 0.0185], ["O", 0.0725, 0.0218, 0.8665], ["O", 0.6461, 0.6284, 0.0937], ["O", 0.5316, 0.1484, 0.9034], ["O", 0.6367, 0.9128, 0.3255], ["Zr", 0.4153, 0.2008, 0.2552], ["O", 0.6885, 0.4253, 0.7636], ["O", 0.865, 0.4484, 0.9593], ["O", 0.1694, 0.5911, 0.102], ["Zr", 0.7803, 0.8531, 0.769], ["O", 0.2501, 0.1603, 0.8785], ["Zr", 0.9369, 0.4004, 0.7631], ["O", 0.5482, 0.1111, 0.1658], ["Zr", 0.0389, 0.4721, 0.0437], ["Zr", 0.5252, 0.0452, 0.7285], ["O", 0.9782, 0.0059, 0.3422], ["O", 0.1734, 0.9268, 0.5686], ["O", 0.8162, 0.9678, 0.918], ["O", 0.0065, 0.6937, 0.5273], ["O", 0.7607, 0.164, 0.4723], ["O", 0.8116, 0.9478, 0.1664], ["O", 0.1861, 0.243, 0.6507], ["Zr", 0.5454, 0.3274, 0.8652], ["Zr", 0.5084, 0.762, 0.9384], ["O", 0.7121, 0.406, 0.2618], ["O", 0.895, 0.2147, 0.8084], ["O", 0.873, 0.3304, 0.6], ["Zr", 0.7235, 0.542, 0.5965], ["O", 0.5344, 0.5707, 0.862], ["O", 0.7162, 0.0094, 0.6881], ["O", 0.0781, 0.3663, 0.8834], ["Zr", 0.4029, 0.5741, 0.7279], ["Zr", 0.222, 0.0164, 0.0026], ["Zr", 0.0626, 0.6611, 0.7085], ["O", 0.1501, 0.528, 0.3915], ["Zr", 0.2465, 0.3377, 0.8225], ["O", 0.5786, 0.2179, 0.683], ["O", 0.1861, 0.7832, 0.7784], ["Zr", 0.1022, 0.2155, 0.2191], ["O", 0.5824, 0.8628, 0.082], ["O", 0.383, 0.3656, 0.9608], ["O", 0.2342, 0.242, 0.3537], ["O", 0.3346, 0.4188, 0.496], ["O", 0.3995, 0.579, 0.262], ["Zr", 0.8315, 0.1468, 0.6431], ["Zr", 0.7048, 0.7859, 0.1971], ["O", 0.578, 0.9271, 0.8596], ["O", 0.7586, 0.1748, 0.0178], ["O", 0.6937, 0.7276, 0.6173], ["O", 0.0726, 0.7889, 0.3365], ["O", 0.5196, 0.5439, 0.5785], ["O", 0.0141, 0.3018, 0.3813], ["Zr", 0.3228, 0.5926, 0.4318], ["Zr", 0.3271, 0.4826, 0.1017], ["Zr", 0.8244, 0.3332, 0.4034], ["O", 0.5068, 0.9295, 0.5805], ["O", 0.2589, 0.5344, 0.8373], ["O", 0.1218, 0.8472, 0.0601], ["O", 0.8586, 0.5731, 0.7357], ["O", 0.0778, 0.4672, 0.654], ["O", 0.8492, 0.5294, 0.4482], ["O", 0.4142, 0.3746, 0.7268], ["O", 0.4328, 0.7561, 0.7595], ["O", 0.2638, 0.652, 0.6047], ["O", 0.27, 0.1148, 0.156], ["Zr", 0.6012, 0.8108, 0.476], ["Zr", 0.3311, 0.8389, 0.6209], ["Zr", 0.9981, 0.8814, 0.1954], ["Zr", 0.7969, 0.329, 0.1104], ["O", 0.4773, 0.2067, 0.4252], ["O", 0.4543, 0.3711, 0.2004], ["O", 0.8292, 0.207, 0.2566], ["O", 0.4143, 0.7589, 0.4605], ["O", 0.8846, 0.7255, 0.2135], ["O", 0.0423, 0.6226, 0.9003], ["Zr", 0.208, 0.7178, 0.9554], ["Zr", 0.9959, 0.881, 0.5045], ["O", 0.945, 0.824, 0.7036], ["Zr", 0.5029, 0.3334, 0.5518], ["O", 0.0487, 0.0592, 0.109], ["Zr", 0.9301, 0.1065, 0.9605], ["O", 0.7092, 0.7337, 0.891], ["O", 0.9424, 0.4801, 0.2037], ["O", 0.339, 0.881, 0.9654], ["O", 0.6365, 0.6693, 0.3371], ["O", 0.1832, 0.3607, 0.1287]]}, "structure_after_r2scan": {"lattice_angstrom": [[11.051, -0.122, 0.192], [-0.122, 10.981, -0.09], [0.192, -0.09, 10.71]], "sites_fractional": [["Zr", 0.9868, 0.6159, 0.3441], ["Zr", 0.7938, 0.0347, 0.3476], ["Zr", 0.1687, 0.0772, 0.7028], ["Zr", 0.7219, 0.5536, 0.9051], ["Zr", 0.1538, 0.3566, 0.4889], ["O", 0.6388, 0.4023, 0.0215], ["O", 0.3384, 0.0056, 0.7248], ["Zr", 0.5807, 0.5072, 0.2108], ["O", 0.8373, 0.9558, 0.5158], ["O", 0.3828, 0.6514, 0.0294], ["O", 0.9741, 0.2725, 0.0684], ["O", 0.017, 0.0789, 0.5969], ["O", 0.6522, 0.3972, 0.5011], ["Zr", 0.6337, 0.0322, 0.0226], ["O", 0.0757, 0.0241, 0.8578], ["O", 0.6511, 0.6293, 0.085], ["O", 0.539, 0.1489, 0.9094], ["O", 0.6614, 0.8901, 0.3574], ["Zr", 0.4049, 0.1943, 0.2488], ["O", 0.6918, 0.4199, 0.7652], ["O", 0.8643, 0.4463, 0.9565], ["O", 0.1677, 0.5945, 0.1026], ["Zr", 0.7784, 0.8592, 0.758], ["O", 0.2503, 0.166, 0.8772], ["Zr", 0.9332, 0.3949, 0.7592], ["O", 0.5429, 0.1024, 0.1713], ["Zr", 0.0394, 0.4737, 0.0368], ["Zr", 0.5242, 0.0413, 0.7371], ["O", 0.9817, 0.0061, 0.3369], ["O", 0.1827, 0.9269, 0.5662], ["O", 0.8173, 0.9642, 0.9189], ["O", 0.0069, 0.7007, 0.5234], ["O", 0.7482, 0.1704, 0.4732], ["O", 0.8105, 0.9446, 0.1714], ["O", 0.2028, 0.2554, 0.6476], ["Zr", 0.5447, 0.3267, 0.864], ["Zr", 0.5163, 0.7565, 0.9464], ["O", 0.7086, 0.4004, 0.263], ["O", 0.9001, 0.207, 0.7994], ["O", 0.8744, 0.3216, 0.5952], ["Zr", 0.7251, 0.5463, 0.5969], ["O", 0.5414, 0.5705, 0.8569], ["O", 0.7138, 0.0286, 0.709], ["O", 0.0768, 0.3662, 0.8726], ["Zr", 0.4054, 0.5745, 0.7276], ["Zr", 0.2174, 0.0131, 0.9962], ["Zr", 0.0527, 0.6641, 0.7095], ["O", 0.1499, 0.5294, 0.3872], ["Zr", 0.2497, 0.3398, 0.8257], ["O", 0.5514, 0.2148, 0.6821], ["O", 0.1803, 0.7843, 0.7772], ["Zr", 0.0948, 0.2179, 0.2142], ["O", 0.5865, 0.8593, 0.0938], ["O", 0.3868, 0.3662, 0.9615], ["O", 0.2274, 0.247, 0.3483], ["O", 0.3385, 0.426, 0.4939], ["O", 0.4029, 0.5708, 0.2589], ["Zr", 0.8454, 0.1325, 0.6274], ["Zr", 0.7061, 0.7795, 0.2028], ["O", 0.5736, 0.9234, 0.8691], ["O", 0.7594, 0.1724, 0.0189], ["O", 0.7137, 0.7336, 0.6042], ["O", 0.0735, 0.7928, 0.3273], ["O", 0.5269, 0.5918, 0.5721], ["O", 0.0115, 0.3059, 0.3797], ["Zr", 0.3168, 0.596, 0.4271], ["Zr", 0.3224, 0.4852, 0.1023], ["Zr", 0.8216, 0.3342, 0.4045], ["O", 0.5116, 0.901, 0.6052], ["O", 0.2638, 0.5341, 0.8527], ["O", 0.1138, 0.8455, 0.0474], ["O", 0.8578, 0.5718, 0.7356], ["O", 0.0694, 0.4717, 0.646], ["O", 0.8492, 0.5285, 0.4499], ["O", 0.4175, 0.3839, 0.724], ["O", 0.4143, 0.7508, 0.7835], ["O", 0.2672, 0.6442, 0.6125], ["O", 0.2615, 0.1159, 0.15], ["Zr", 0.5786, 0.7742, 0.4841], ["Zr", 0.3247, 0.8341, 0.6337], ["Zr", 0.9946, 0.881, 0.1877], ["Zr", 0.7989, 0.3268, 0.108], ["O", 0.4599, 0.1929, 0.4243], ["O", 0.4473, 0.3629, 0.197], ["O", 0.833, 0.2051, 0.2576], ["O", 0.3929, 0.7675, 0.4536], ["O", 0.8824, 0.7243, 0.2194], ["O", 0.0423, 0.6194, 0.899], ["Zr", 0.2187, 0.7171, 0.9524], ["Zr", 0.0116, 0.8919, 0.5024], ["O", 0.9467, 0.8304, 0.7047], ["Zr", 0.4927, 0.3211, 0.5444], ["O", 0.0444, 0.0592, 0.1028], ["Zr", 0.93, 0.1046, 0.9541], ["O", 0.7101, 0.7347, 0.8785], ["O", 0.9414, 0.48, 0.2026], ["O", 0.3348, 0.8804, 0.9778], ["O", 0.6284, 0.6534, 0.3293], ["O", 0.1777, 0.3632, 0.1203]]}, "run_times": ["r²SCAN and HSE06 on the channel's crystal in our DFT code (4 atoms): 11 s on 16 vCPUs (Intel Xeon).", "melt, quench and vibrations of the glass with PET-MAD, 6 runs (99 atoms): 888 to 1,535 s each on 4 vCPUs (AMD EPYC, Intel Xeon).", "r²SCAN relaxation of the glass in our DFT code, 6 runs (99 atoms): 70 to 394 s each on 16 vCPUs (AMD EPYC, Intel Xeon).", "levels of the glass in our DFT code, once with HSE06 and twice with dielectric-dependent PBE0, 6 runs (99 atoms): 195 to 486 s each on 16 vCPUs (AMD EPYC, Intel Xeon).", "melt and quench of the insulator on the channel with PET-MAD, 10 runs (282 atoms): 648 to 3,246 s each on 16 vCPUs (AMD EPYC, Intel Xeon).", "r²SCAN relaxation of the stack in our DFT code, 10 runs (372 atoms): 278 to 646 s each on 16 vCPUs (AMD EPYC, Intel Xeon)."]}